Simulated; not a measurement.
{"formula": "Cr4OF11", "space_group": "P1", "property": "piezoelectric response", "method": {"name": "r²SCAN+U (U = 1 eV on Cr), from the Berry phases and stresses of strained cells, the Born charges and the vibrations at Γ, at 0 K, with those charges from Berry phases, and with the electronic permittivity in HSE06, in its magnetic order", "program": "dft", "known_error": "In our tests of r²SCAN on three crystals like wurtzite, d₃₃ was 2 to 20% from the measured one, and a soft crystal's coefficients, or those whose electrons' and atoms' parts largely cancel, can be much further off; none of those tests was on a magnet."}, "notes": ["Perturbation theory here doesn't take r²SCAN with spin, so the electronic permittivity, on which k² and g rest in part, is HSE06's. In our tests HSE06's electronic permittivity was 5% below the measured one in MnO, and 7 to 25% below PBEsol+U's in four oxides.", "The coefficients are the independent ones of one domain, in Voigt's notation, with x along a and y in the plane of a and b. e is for a held strain, and d for a free crystal. Both change sign in the inverted crystal.", "The remaining notes are on the crystal's structure and ground state.", "In our tests on five chlorides and bromides, the gap in r²SCAN with a U was up to 1.5 eV too narrow. We have tested no fluoride, whose gap may be several eV too narrow.", "r²SCAN+U can choose the wrong magnetic order, or give one to a crystal that really has none."], "caution": "Some of these results are doubtful; see the notes after them.", "structure": {"cell": {"a": 4.885, "b": 5.218, "c": 8.517, "alpha": 73.73, "beta": 89.5, "gamma": 62.49}, "sites": [["Cr", "1a", 0, 0, 0], ["Cr", "1a", 0.2333, 0.4691, 0.7656], ["Cr", "1a", 0.487, 0.9806, 0.5075], ["Cr", "1a", 0.7405, 0.4873, 0.2545], ["O", "1a", 0.1828, 0.2342, 0.9477], ["F", "1a", 0.1807, 0.233, 0.3164], ["F", "1a", 0.2448, 0.7353, 0.8795], ["F", "1a", 0.2282, 0.2319, 0.633], ["F", "1a", 0.297, 0.7278, 0.5702], ["F", "1a", 0.2993, 0.7362, 0.1935], ["F", "1a", 0.6782, 0.2349, 0.4465], ["F", "1a", 0.6791, 0.2365, 0.8133], ["F", "1a", 0.7454, 0.7346, 0.3816], ["F", "1a", 0.7362, 0.2358, 0.1288], ["F", "1a", 0.7976, 0.7318, 0.6991], ["F", "1a", 0.8038, 0.7405, 0.0645]], "relaxed_in": "r²SCAN+U (U = 1 eV on Cr)", "starting_structure": "a calculated one from the Alexandria database"}, "values": {"largest_longitudinal_e_C_per_m2": 0.08, "largest_longitudinal_d_pC_per_N": 0.5, "largest_shear_d_pC_per_N": 1.0, "size_of_hydrostatic_d_pC_per_N": 0.7, "largest_longitudinal_g_mV_m_per_N": 10.7, "largest_thickness_coupling_k2_percent": 0.1, "largest_shear_thickness_coupling_k2_percent": 0.1, "largest_clamped_film_e31f_C_per_m2": 0.06, "largest_harvesting_figure_GPa": 0.06, "e_C_per_m2": {"e11": -0.02, "e12": 0.01, "e13": -0.04, "e14": 0.03, "e15": 0.0, "e16": 0.01, "e21": 0.04, "e22": -0.05, "e23": -0.02, "e24": -0.05, "e25": 0.03, "e26": -0.03, "e31": -0.03, "e32": -0.03, "e33": -0.01, "e34": 0.0, "e35": -0.01, "e36": -0.01}, "d_pC_per_N": {"d11": 0.0, "d12": 0.2, "d13": -0.6, "d14": 0.3, "d15": 0.1, "d16": 0.3, "d21": 0.3, "d22": -0.2, "d23": -0.2, "d24": -0.4, "d25": 0.3, "d26": -0.3, "d31": -0.4, "d32": -0.1, "d33": -0.1, "d34": -0.2, "d35": -0.4, "d36": -0.5}}, "ground_state": {"method": "r²SCAN+U", "program": "dft", "energy_above_hull_meV_per_atom": 28, "magnetic_order": "ferromagnetic", "kind_of_order_is_decided_in_this_method": false}, "notes_on_the_results": {"notes": ["Elastic constants, with the atoms free and no field: C₁₁ = 103, C₁₂ = 17.3, C₁₃ = 14.9, C₂₂ = 153, C₂₃ = 48.0, C₃₃ = 82.7, C₄₄ = 81.3, C₅₅ = 80.5 and C₆₆ = 55.9 GPa, among others.", "The longitudinal e is largest in size along (x, y, z) = (0.03, 0.88, 0.47), at −0.08 C/m². Of that, +0.02 comes from the electrons with the atoms held, and −0.10 from the atoms' shifts, to which the vibration at 260 cm⁻¹ (92% F, by kinetic energy) gives −0.07.", "A plate's most nearly longitudinal thickness vibration has a coupling k² of up to 0.1%, with the plate's normal along (x, y, z) = (−0.05, 0.88, 0.47). Along it, the static permittivity with the cell held is 6.1, and the stiffness against stretching is 191 GPa. A shear thickness vibration's k² is up to 0.1%, with the normal along (x, y, z) = (−0.44, 0.90, −0.03). Its motion is along (x, y, z) = (0.50, 0.29, 0.82), with an e of 0.09 C/m² in size and a stiffness at zero field of 101 GPa. The static permittivity along that normal is 6.5.", "In a film that its substrate holds in the plane, the transverse coefficient e₃₁,f, which is the charge on its faces for a stretch in the plane, is up to 0.06 C/m² in size, with the film's normal along (x, y, z) = (−0.68, 0.11, 0.73). With that normal, e₃₁,f is −0.06 C/m² for a stretch along (x, y, z) = (0.45, 0.85, 0.29), against +0.03 for one across that. Of the −0.06, −0.12 comes from the electrons with the atoms held, and +0.06 from the atoms' shifts, to which the vibration at 507 cm⁻¹ (83% F and 15% Cr, by kinetic energy) gives +0.24. The harvesting figure e₃₁,f²/ε is up to 0.06 GPa, with the normal along (x, y, z) = (−0.66, 0.13, 0.74), where the film's relative permittivity is 6.1.", "In size, the largest longitudinal d is 0.5 pC/N, along (x, y, z) = (0.63, −0.10, 0.77). The largest voltage coefficient g of a plate with electrodes on its faces, which is d over the free crystal's permittivity, both along its normal, is 10.7 mV m/N, along (x, y, z) = (0.57, 0.10, 0.81). The largest shear coefficient of any cut is 1.0 pC/N in size, with the field along (x, y, z) = (−0.87, 0.38, 0.31), and the shear in the plane normal to the field. The hydrostatic coefficient, which is the polarisation that an equal pressure on all sides gives, is 0.7 pC/N in size.", "No total e here reaches 0.1 C/m², and two programs' values can differ by 0.02 C/m², so e and the figures that follow from it are rough.", "For comparison, the crystal was relaxed again and calculated wholly in PBEsol, with a U of 2.8 eV on Cr. Its volume there is 0.3% larger. Its gap on the k-mesh is then 0.83 eV. That gives a largest longitudinal e of 0.09 C/m² and d of 0.6 pC/N. That relaxation, and any run in PBEsol with phonons or Berry phases, count in this record's times, but not in its values.", "The remaining notes are on the crystal's structure and ground state.", "The magnetic order is undecided, since the lowest states are too close to rank with confidence."]}, "run_times": {"this_property": ["r²SCAN+U finite-difference Γ-point phonons with their ground state (16 atoms, 140 k-points, spin-polarised): 20 min on 16 vCPUs (AMD EPYC).", "r²SCAN+U single point with Berry-phase polarisation, 110 runs (16 atoms, spin-polarised): from 23 s (196 k-points) to 62 s (280 k-points) on 16 vCPUs, summing to 83 min.", "HSE06 single point (16 atoms, 60 k-points, spin-polarised): 12 min on 16 vCPUs (AMD EPYC).", "HSE06 DFPT permittivity and Born charges with their ground state (16 atoms, 60 k-points, further k-points of its own for the field's response, spin-polarised): 7.4 min on 32 vCPUs (AMD EPYC).", "PBEsol+U single point, 4 runs (16 atoms, spin-polarised): from 14 s (32 k-points, light settings) to 28 s (60 k-points) on 4 vCPUs, summing to 87 s.", "PBEsol+U single point, 2 runs (16 atoms, spin-polarised): 29 s (224 k-points) and 30 s (256 k-points) on 16 vCPUs (AMD EPYC).", "PBEsol+U search for the lowest filling of the orbitals, 2 runs (16 atoms, 18 k-points, spin-polarised, light settings): 15 to 52 s each on 4 vCPUs.", "PBEsol+U relaxation (16 atoms, 108 k-points, spin-polarised, 6 steps): 32 s on 16 vCPUs (AMD EPYC).", "PBEsol+U single point with band energies, 2 runs (16 atoms, 224 k-points, spin-polarised): 28 s (bands at 38 k-points) and 49 s (bands at 359 k-points) on 16 vCPUs (AMD EPYC).", "PBEsol+U DFPT Γ-point phonons, permittivity and Born charges with their ground state (16 atoms, 140 k-points, further k-points of its own for the field's response, spin-polarised): 4.2 min on 16 vCPUs (AMD EPYC).", "PBEsol+U single point with Berry-phase polarisation, 13 runs (16 atoms, 486 k-points, spin-polarised): 35 to 81 s each on 16 vCPUs (AMD EPYC), summing to 12 min.", "Together these used 40 vCPU-hours."]}}